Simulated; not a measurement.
{"series": "Exchange of dmap in Ni(dmap)2 with a co-reactant, in the gas", "what_changes": "the co-reactant", "about": "These values are gathered from the members' own records, and the series may have further members that aren't given here. A pair of members is compared in the methods that have both. The methods disagree on it if two put it in opposite orders, each by more than any stated margin, and it's otherwise too close to tell if one is within that margin. Signs are counted likewise. A percentage is null where the mean size is within the margin. Agreement between methods doesn't show that they're right.", "quantities": [{"quantity": "the reaction's enthalpy at 298 K, in kJ/mol", "methods_and_checks": ["Single points, in Gaussian bases, on PBE0-D3(BJ) structures, with shared vibrational and spin–orbit terms. CCSD(T) is in a triple-zeta basis, with MP2's correction to quadruple zeta. A member may never have been made. The check that follows covers only the members that are marked as within it. On 30 measured exchange enthalpies (nearly all the mean, per ligand, of replacing all of a centre's halides, methyls or hydrides with HF or water), ωB97M-V is off by a mean of 5 kJ/mol (11%), and passes the marks that were set beforehand."], "members": [{"member": "H2, which leaves H on the centre and gives H–dmap", "note": "ωB97M-V's reaction energy is 43 kJ/mol below CCSD(T)'s 190 (both electronic), so the main value is unsure. In ωB97M-V the triplet of Ni(dmap)2 is only 16 kJ/mol higher, which is too little to be sure of its spin. Its own record has more doubts.", "ωB97M-V": 154.6, "PBE0-D3(BJ)": 139.0, "r²SCAN-D4": 170.6, "ωB97M(2)": 215.9, "CCSD(T)": 197.6}, {"member": "HF, which leaves F on the centre and gives H–dmap", "note": "ωB97M-V's reaction energy is 43 kJ/mol below CCSD(T)'s 94 (both electronic), so the main value is unsure. In ωB97M-V the triplet of Ni(dmap)2 is only 16 kJ/mol higher, which is too little to be sure of its spin. Its own record has more doubts.", "ωB97M-V": 51.9, "PBE0-D3(BJ)": 39.8, "r²SCAN-D4": 59.6, "ωB97M(2)": 113.0, "CCSD(T)": 95.2}, {"member": "NH3, which leaves NH2 on the centre and gives H–dmap", "note": "ωB97M-V's reaction energy is 33 kJ/mol below CCSD(T)'s 152 (both electronic), so the main value is unsure. In ωB97M-V the triplet of Ni(dmap)2 is only 16 kJ/mol higher, which is too little to be sure of its spin. Its own record has more doubts.", "ωB97M-V": 116.0, "PBE0-D3(BJ)": 99.1, "r²SCAN-D4": 119.2, "ωB97M(2)": 167.1, "CCSD(T)": 149.3}, {"member": "H2O, which leaves OH on the centre and gives H–dmap", "note": "ωB97M-V's reaction energy is 36 kJ/mol below CCSD(T)'s 126 (both electronic), so the main value is unsure. In ωB97M-V the triplet of Ni(dmap)2 is only 16 kJ/mol higher, which is too little to be sure of its spin. Its own record has more doubts.", "ωB97M-V": 89.6, "PBE0-D3(BJ)": 75.8, "r²SCAN-D4": 94.5, "ωB97M(2)": 144.3, "CCSD(T)": 125.6}], "agreement": {"margin": 4.0, "all methods": {"on_each_member's_sign": {"agree": 4, "disagree": 0}, "on_each_pair's_order": {"agree": 6, "disagree": 0}}, "PBE0-D3(BJ) against ωB97M-V": {"on_each_member's_sign": {"agree": 4, "disagree": 0}, "on_each_pair's_order": {"agree": 6, "disagree": 0}, "mean_difference": -14.6, "mean_absolute_difference_as_percent_of_the_mean_size": 14.2, "mean_absolute_difference_in_changes_between_members_as_percent_of_their_mean_size": 4.8}, "r²SCAN-D4 against ωB97M-V": {"on_each_member's_sign": {"agree": 4, "disagree": 0}, "on_each_pair's_order": {"agree": 6, "disagree": 0}, "mean_difference": 7.95, "mean_absolute_difference_as_percent_of_the_mean_size": 7.7, "mean_absolute_difference_in_changes_between_members_as_percent_of_their_mean_size": 12.3}, "ωB97M(2) against ωB97M-V": {"on_each_member's_sign": {"agree": 4, "disagree": 0}, "on_each_pair's_order": {"agree": 6, "disagree": 0}, "mean_difference": 57.1, "mean_absolute_difference_as_percent_of_the_mean_size": 55.4, "mean_absolute_difference_in_changes_between_members_as_percent_of_their_mean_size": 11.1}, "CCSD(T) against ωB97M-V": {"on_each_member's_sign": {"agree": 4, "disagree": 0}, "on_each_pair's_order": {"agree": 6, "disagree": 0}, "mean_difference": 38.9, "mean_absolute_difference_as_percent_of_the_mean_size": 37.8, "mean_absolute_difference_in_changes_between_members_as_percent_of_their_mean_size": 11.1}}}, {"quantity": "the saddle point's enthalpy over the separate reactants at 298 K, in kJ/mol", "methods_and_checks": ["Single points, in Gaussian bases, on PBE0-D3(BJ) structures, with shared vibrational and spin–orbit terms. CCSD(T) is in a triple-zeta basis, with MP2's correction to quadruple zeta. A member may never have been made. The check that follows covers only the members that are marked as within it. A check on 9 measured activation energies (of β-hydride elimination from alkyls of B, Al and Ga, and of the decay of SiH4, Si2H6 and GeH4) missed its marks, as only 5 gave a saddle in PBE0. With ωB97M-V added for such saddles, 9 of the same cases give one, and ωB97M-V is off by a mean of 10 kJ/mol (6.3%), and most on Si2H6, whose saddle lies under its products. Its changes between like molecules are 83% off, and too few are clear for a verdict. Any complex of the two reactants isn't calculated here. Where a Lewis acid meets a base such as NH3 or H2O, the barrier from their complex can be higher by 100 kJ/mol or more."], "members": [{"member": "H2, which leaves H on the centre and gives H–dmap", "note": "The saddle is a singlet, and leads to products of that spin or to their complex. Reaching the triplet product needs a change of spin, and a saddle in that spin may lie lower. In enthalpy the saddle lies below the separate products, so parting those takes more than this barrier. Oxidative addition followed by reductive elimination, a common path on a centre with d electrons to spare, wasn't searched. ωB97M-V's reaction energy is 43 kJ/mol below CCSD(T)'s 190 (both electronic), so the main value is unsure. In ωB97M-V the triplet of Ni(dmap)2 is only 16 kJ/mol higher, which is too little to be sure of its spin. In ωB97M-V, the saddle is a mixture of spins (⟨S²⟩ is 0.78, against 0.00 for a pure singlet), and its energy isn't corrected for that. Its own record has more doubts.", "ωB97M-V": 127.8, "PBE0-D3(BJ)": 107.4, "r²SCAN-D4": 120.4, "ωB97M(2)": 161.9, "CCSD(T)": 165.3}, {"member": "HF, which leaves F on the centre and gives H–dmap", "note": "The saddle lies below the separate reactants, which first bind to each other. The saddle is a singlet, and leads to products of that spin or to their complex. Reaching the triplet product needs a change of spin, and a saddle in that spin may lie lower. In enthalpy the saddle lies below the separate products, so parting those takes more than this barrier. ωB97M-V's reaction energy is 43 kJ/mol below CCSD(T)'s 94 (both electronic), so the main value is unsure. In ωB97M-V the triplet of Ni(dmap)2 is only 16 kJ/mol higher, which is too little to be sure of its spin. In ωB97M-V, the saddle is a mixture of spins (⟨S²⟩ is 0.72, against 0.00 for a pure singlet), and its energy isn't corrected for that. Its own record has more doubts.", "ωB97M-V": -33.6, "PBE0-D3(BJ)": -36.0, "r²SCAN-D4": -29.3, "ωB97M(2)": 7.9, "CCSD(T)": 4.0}, {"member": "NH3, which leaves NH2 on the centre and gives H–dmap", "note": "PBE0-D3(BJ) gave no saddle here that could be followed down to both sides, so for this barrier the structures and vibrations of the saddle and the reactants are ωB97M-V's. The saddle is a singlet, and leads to products of that spin or to their complex. Reaching the triplet product needs a change of spin, and a saddle in that spin may lie lower. In enthalpy the saddle lies below the separate products, so parting those takes more than this barrier. ωB97M-V's reaction energy is 33 kJ/mol below CCSD(T)'s 152 (both electronic), so the main value is unsure. In ωB97M-V the triplet of Ni(dmap)2 is only 16 kJ/mol higher, which is too little to be sure of its spin. In ωB97M-V, the saddle is a mixture of spins (⟨S²⟩ is 0.67, against 0.00 for a pure singlet), and its energy isn't corrected for that. Its own record has more doubts.", "ωB97M-V": 69.1, "PBE0-D3(BJ)": 56.3, "r²SCAN-D4": 69.2, "ωB97M(2)": 106.6, "CCSD(T)": 95.9}, {"member": "H2O, which leaves OH on the centre and gives H–dmap", "note": "The saddle is a singlet, and leads to products of that spin or to their complex. Reaching the triplet product needs a change of spin, and a saddle in that spin may lie lower. In enthalpy the saddle lies below the separate products, so parting those takes more than this barrier. ωB97M-V's reaction energy is 36 kJ/mol below CCSD(T)'s 126 (both electronic), so the main value is unsure. In ωB97M-V the triplet of Ni(dmap)2 is only 16 kJ/mol higher, which is too little to be sure of its spin. In ωB97M-V, the saddle is a mixture of spins (⟨S²⟩ is 0.81, against 0.00 for a pure singlet), and its energy isn't corrected for that. Its own record has more doubts.", "ωB97M-V": 29.5, "PBE0-D3(BJ)": 21.4, "r²SCAN-D4": 31.6, "ωB97M(2)": 71.1}], "agreement": {"margin": 4.0, "all methods": {"on_each_member's_sign": {"agree": 3, "disagree": 1}, "on_each_pair's_order": {"agree": 6, "disagree": 0}}, "PBE0-D3(BJ) against ωB97M-V": {"on_each_member's_sign": {"agree": 4, "disagree": 0}, "on_each_pair's_order": {"agree": 6, "disagree": 0}, "mean_difference": -10.9, "mean_absolute_difference_as_percent_of_the_mean_size": 16.8, "mean_absolute_difference_in_changes_between_members_as_percent_of_their_mean_size": 11.2}, "r²SCAN-D4 against ωB97M-V": {"on_each_member's_sign": {"agree": 4, "disagree": 0}, "on_each_pair's_order": {"agree": 6, "disagree": 0}, "mean_difference": -0.225, "mean_absolute_difference_as_percent_of_the_mean_size": 5.3, "mean_absolute_difference_in_changes_between_members_as_percent_of_their_mean_size": 7.1}, "ωB97M(2) against ωB97M-V": {"on_each_member's_sign": {"agree": 3, "disagree": 1}, "on_each_pair's_order": {"agree": 6, "disagree": 0}, "mean_difference": 38.7, "mean_absolute_difference_as_percent_of_the_mean_size": 59.5, "mean_absolute_difference_in_changes_between_members_as_percent_of_their_mean_size": 5.1}, "CCSD(T) against ωB97M-V": {"on_each_member's_sign": {"agree": 2, "disagree": 0, "too_close_to_tell": 1}, "on_each_pair's_order": {"agree": 3, "disagree": 0}, "mean_difference": 34.0, "mean_absolute_difference_as_percent_of_the_mean_size": 44.2, "mean_absolute_difference_in_changes_between_members_as_percent_of_their_mean_size": 6.7}}}]}